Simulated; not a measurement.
{"formula": "YVO4", "space_group": "I4_1/amd", "property": "shifts of the vibrations at Γ with pressure", "method": {"name": "harmonic modes at Γ, from force constants by perturbation theory in r²SCAN, in cells with 2% less and more volume, with the shape and atoms relaxed", "program": "The DFT code, with our own scripts for the modes and their slopes", "known_error": "In our tests on 14 insulators without moments, half of 62 measured slopes, all under 10 cm⁻¹ per GPa, were met within 0.4, and nine in ten within 1.1."}, "notes": ["A Grüneisen parameter is −d ln ν/d ln V, and a slope is that times the frequency over the bulk modulus, both at zero pressure and 0 K.", "In our tests, two codes' Grüneisen parameters differed by up to 0.15 for lines above 170 cm⁻¹, and mostly by up to 0.4 for those from 90 to 150, and none under 90 was compared. For a line near 90 cm⁻¹ that pressure softens fast, they were −5.9 and −4.4.", "Polar modes are taken at their transverse frequencies.", "The remaining notes are on the crystal's structure and ground state.", "In our tests on thirteen oxides of pentavalent V, the gap in r²SCAN was from 13% narrower than the measured one to 30% wider, and more often wider."], "caution": "The crystal's structure or ground state is in some doubt; see the notes after the results.", "structure": {"origin_choice": 2, "cell": {"a": 7.129, "c": 6.284}, "sites": [["Y", "4a", 0, 0.75, 0.125], ["V", "4b", 0, 0.25, 0.375], ["O", "16h", 0, 0.066, 0.2014]], "relaxed_in": "r²SCAN", "starting_structure": "a measured one from the Crystallography Open Database"}, "values": {"highest_mode_slope_cm-1_per_GPa": 5.9, "highest_mode_gruneisen_parameter": 0.88, "least_gruneisen_parameter_of_modes_from_50_cm-1": -9.3, "modes": [{"frequency_cm-1": 92, "symmetry": "B1u", "allowed_in": "neither Raman nor infrared", "gruneisen_parameter": -9.3, "slope_cm-1_per_GPa": -6.2, "kinetic_energy_and_motion": "O 100%; turns VO₄ groups"}, {"frequency_cm-1": 138, "symmetry": "Eg", "allowed_in": "Raman", "gruneisen_parameter": 0.5, "slope_cm-1_per_GPa": 0.5, "kinetic_energy_and_motion": "Y 44%, V 30%, O 25%"}, {"frequency_cm-1": 164, "symmetry": "Eg", "allowed_in": "Raman", "gruneisen_parameter": -0.1, "slope_cm-1_per_GPa": -0.1, "kinetic_energy_and_motion": "O 72%, Y 26%; turns VO₄ groups"}, {"frequency_cm-1": 257, "symmetry": "Eg", "allowed_in": "Raman", "gruneisen_parameter": 3.36, "slope_cm-1_per_GPa": 6.3, "kinetic_energy_and_motion": "O 45%, Y 29%, V 26%; stretches Y–O"}, {"frequency_cm-1": 266, "symmetry": "B2g", "allowed_in": "Raman", "gruneisen_parameter": -0.73, "slope_cm-1_per_GPa": -1.4, "kinetic_energy_and_motion": "O 100%; bends VO₄ groups"}, {"frequency_cm-1": 382, "symmetry": "A1g", "allowed_in": "Raman", "gruneisen_parameter": 0.67, "slope_cm-1_per_GPa": 1.9, "kinetic_energy_and_motion": "O 100%; bends VO₄ groups"}, {"frequency_cm-1": 489, "symmetry": "B1g", "allowed_in": "Raman", "gruneisen_parameter": 0.73, "slope_cm-1_per_GPa": 2.6, "kinetic_energy_and_motion": "O 79%, V 21%; bends VO₄ groups"}, {"frequency_cm-1": 830, "symmetry": "B1g", "allowed_in": "Raman", "gruneisen_parameter": 0.95, "slope_cm-1_per_GPa": 5.7, "kinetic_energy_and_motion": "O 67%, V 32%; stretches V–O antisymmetrically"}, {"frequency_cm-1": 849, "symmetry": "Eg", "allowed_in": "Raman", "gruneisen_parameter": 0.85, "slope_cm-1_per_GPa": 5.3, "kinetic_energy_and_motion": "O 70%, V 29%; stretches V–O antisymmetrically"}, {"frequency_cm-1": 914, "symmetry": "A1g", "allowed_in": "Raman", "gruneisen_parameter": 0.88, "slope_cm-1_per_GPa": 5.9, "kinetic_energy_and_motion": "O 100%; stretches V–O symmetrically"}], "other_modes_as_cm-1_and_gruneisen_parameter": [[159, 1.3], [180, -1.49], [197, 1.46], [232, 1.88], [262, 1.78], [265, 1.58], [312, 0.13], [349, 0.0], [390, 0.24], [453, 0.79], [455, 0.66], [793, 0.94], [822, 0.92], [898, 0.9]], "bulk_modulus_GPa": 137, "percent_change_of_axes_for_1_percent_of_volume": {"a": 0.4, "c": 0.21}}, "measured": ["The measured highest Raman-active phonon that isn't an LO mode is 891 cm⁻¹, by Raman spectroscopy (quoted by Errandonea and Garg, arXiv:1805.12418, 2018).", "A measured frequency includes anharmonicity, which a harmonic one leaves out, and a mode that the measurement doesn't see can lie higher.", "Measured: bulk modulus 130 GPa (powder, high-pressure X-ray diffraction in nitrogen).", "Measured: bulk modulus 138 GPa."], "ground_state": {"method": "r²SCAN", "program": "dft", "energy_above_hull_meV_per_atom": 0, "magnetic_order": "none"}, "notes_on_the_results": {"notes": ["This crystal's measured slopes, matched by symmetry and frequency, are as quoted by Errandonea and Garg (arXiv:1805.12418). A measured slope is often that of a straight line over several GPa, which can differ much from the slope at zero pressure, and from one experiment to another.", "A separate calculation of its harmonic spectrum, by frozen waves, found no imaginary mode at its own wavevectors.", "The remaining notes are on the crystal's structure and ground state.", "Only estimates put some other structures of this formula higher, so one may still be lower. They rest on stored DFT results in the DFT code's r²SCAN and the DFT code's r²SCAN+rVV10, shifted by a fit to the scale of the DFT code's r²SCAN. Only the shift depends on structures that a learned potential relaxed."]}, "run_times": {"this_property": ["r²SCAN relaxation in a fixed cell, 5 runs (12 atoms, 256 k-points): from 7 s to 9 s (both of those: 2 steps) on 16 vCPUs, summing to 40 s.", "r²SCAN DFPT Γ-point phonons with their ground state, 3 runs (12 atoms, 4×4×4 k-mesh): 91 s to 1.7 min each on 16 vCPUs, summing to 4.9 min.", "Together these used 89 vCPU-minutes."]}}